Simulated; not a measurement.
{"formula": "Li2CuTaS4", "space_group": "Pmn2_1", "property": "relaxed structure and formation energy", "method": {"name": "r²SCAN", "program": "dft", "known_error": "On compounds other than oxides and halides in our tests, it missed measured formation enthalpies by 0.06 eV per atom and volumes by 1.6% on average. Its competing phases and elements may have used any of our builds. Put on one zero, their energies agreed within 0.13 meV per atom in nine of ten, but about one magnetic run in fifty ended in another state."}, "notes": ["A learned potential took the relaxation's first steps, and DFT finished it. No distortion of lower symmetry was looked for, except any that an order of spins or orbitals brings, so the crystal may be unstable against one.", "The values with spin–orbit coupling rest on a further run, with no atom moved. All the others leave it out.", "The hull is built from a list of measured and predicted phases of these elements, in the same method. Most of those were relaxed by a learned potential and then loosely by DFT, which in a few left the potential's cell as it was.", "In our tests the cohesive energies of 22 transition metals missed by 0.4 eV per atom on average, and a compound carries its elements' errors in proportion.", "A label such as S1 counts that element's sites, in the structure's order.", "The formation energy is relative to bcc Li, fcc Cu, bcc Ta and orthorhombic S₈.", "Our list of phases has no other structure of this formula, so none was compared.", "r²SCAN puts Cu's and Ag's filled d levels too high, so such a compound's gap is typically 0.6 to 1.1 eV too narrow, and can close."], "values": {"formation_energy_eV_per_atom": -1.125, "energy_above_hull_meV_per_atom": 41, "cohesive_energy_eV_per_atom": 4.48, "band_gap_eV": 1.91, "gap_is_direct": true, "least_direct_gap_eV": 1.91, "density_g_per_cm3": 3.89, "volume_Å3_per_atom": 20.61, "magnetic_order": "none", "formation_energy_with_spin_orbit_eV_per_atom": -1.123, "band_gap_with_spin_orbit_eV": 1.87, "least_direct_gap_with_spin_orbit_eV": 1.89, "dimensions_of_bonding": 3, "is_polar": true, "nearest_neighbours_Å": {"Ta–S": 2.28, "Cu–S": 2.3, "Li–S": 2.44}, "neighbours": {"Li": "4 S (2 at 2.44, 1 at 2.46 and 1 at 2.47 Å) [LiS₄ tetrahedron, angles 102 to 114°]", "Cu": "4 S (1 at 2.30, 1 at 2.32 and 2 at 2.33 Å) [CuS₄ tetrahedron]", "Ta": "4 S (2 at 2.28 and 2 at 2.30 Å) [TaS₄ tetrahedron]", "S1": "1 Ta at 2.28 Å, 1 Cu at 2.30 Å and 2 Li at 2.44 Å", "S2": "1 Ta at 2.28 Å, 1 Cu at 2.32 Å and 2 Li at 2.44 Å", "S3": "1 Ta at 2.30 Å, 1 Cu at 2.33 Å and 2 Li at 2.46 and 2.47 Å"}, "shortest_distances_of_other_pairs_Å": {"Li–Li": 3.79, "Cu–Ta": 3.8, "Li–Cu": 3.84, "Li–Ta": 3.86}, "lowest_mixture_of_other_formulas": [{"formula": "Li3TaS4", "space_group": "I-43m", "share_of_atoms": 0.667, "formation_energy_eV_per_atom": -1.388, "structure_is_by_analogy": true}, {"formula": "Cu3TaS4", "space_group": "P-43m", "share_of_atoms": 0.333, "formation_energy_eV_per_atom": -0.722, "structure_is_from": "the Materials Project"}], "energy_above_that_mixture_meV_per_atom": 41}, "structure": {"cell": {"a": 7.598, "b": 6.832, "c": 6.351}, "sites": [["Li", "4b", 0.2495, 0.1688, 0], ["Cu", "2a", 0, 0.3426, 0.4969], ["Ta", "2a", 0, 0.6652, 0.002], ["S", "2a", 0, 0.3549, 0.1351], ["S", "2a", 0, 0.6529, 0.6439], ["S", "4b", 0.2496, 0.1765, 0.6113]], "relaxed_in": "r²SCAN", "before_relaxation": {"source": "a calculated one from the Alexandria database", "space_group": "Pmn2_1", "cell": {"a": 7.657, "b": 6.882, "c": 6.385}, "sites": [["Li", "4b", 0.2491, 0.1698, 0], ["Cu", "2a", 0, 0.3429, 0.4984], ["Ta", "2a", 0, 0.6659, 0.0022], ["S", "2a", 0, 0.3561, 0.1356], ["S", "2a", 0, 0.6535, 0.6441], ["S", "4b", 0.2499, 0.1759, 0.6104]]}}, "notes_on_the_results": {"notes": ["Through its 4 S, Li shares corners with 4 Li (Li–S–Li 102 to 105°), 4 Cu and 4 Ta. Through its 4 S, Cu shares corners with 8 Li and 4 Ta. Through its 4 S, Ta shares corners with 8 Li and 4 Cu.", "No moments survive from a start with parallel spins.", "The band gap is direct, at the zone-boundary point k = (0, 0.5, 0). Here k is in the reciprocal axes of the conventional cell."]}, "run_times": {"relaxation_and_ground_state": ["The learned potential PET-MAD, first guess at the structure, which DFT may not use (16 atoms): 10 s on 4 vCPUs (AMD EPYC).", "r²SCAN single point, 3 runs (16 atoms): from 11 s (3×3×3 k-mesh) to 25 s (36 k-points, spin-polarised) on 4 vCPUs (Intel Xeon), summing to 57 s.", "r²SCAN relaxation (16 atoms, 36 k-points, 5 steps): 12 s on 4 vCPUs (AMD EPYC).", "r²SCAN single point with band energies (16 atoms, 36 k-points, bands at 57 k-points): 16 s on 16 vCPUs (Intel Xeon).", "r²SCAN single point with band energies (16 atoms, 36 k-points, bands at 4 k-points): 13 s on 4 vCPUs (Intel Xeon).", "r²SCAN+SOC single point with band energies (16 atoms, 3×3×3 k-mesh, bands at 13 k-points): 12 s on 16 vCPUs (Intel Xeon).", "Together these used 14 vCPU-minutes."]}}